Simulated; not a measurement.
{"property": "core-level binding energies and their shifts (XPS)", "surface": "hydroxylated β-Ga₂O₃(010), with 5.8 terminal OH and 5.8 bridging OH per nm²", "species": "What this step leaves on the surface.", "step": "Surface group's replacement, on hydroxylated β-Ga₂O₃(010), with 5.8 terminal OH and 5.8 bridging OH per nm²: EtOH replaces a surface OH with OEt, releasing H₂O", "equation": "OH* + EtOH → OEt* + H₂O", "notation": "A star marks what is bound to the surface.", "molecules": ["EtOH, ethanol", "H₂O, water"], "structure_from": "r²SCAN+rVV10 in our DFT code relaxed it, after a search with a learned potential. In that functional the step's energy is -0.09 eV, where a negative one is downhill. That doesn't show that the step occurs, and the product may have lower forms.", "series": ["Core levels after a step on several surfaces: EtOH replaces a surface OH with OEt, releasing H₂O, changing the surface", "Core levels after a step on hydroxylated β-Ga₂O₃(010), with 5.8 terminal OH and 5.8 bridging OH per nm²: HY replaces a surface OH with Y, releasing H₂O, changing the molecule HY"], "slab": "The slab was cut from the bulk crystal, with 6 planes, of which the lowest 2 are held. Water was split on it, at places that were sought with the learned potential PET-MAD and ranked in r²SCAN+rVV10. Its back has the same ending, which is held too. Here its cell has 88 O, 48 Ga, 36 H and 2 C in all, on 1.37 nm², which makes 0.73 of the added species per nm². The clean face is metastable, as a rearranged form of a slab of 168 atoms lies about 0.9 eV lower in r²SCAN+rVV10.", "definition": "A binding energy is the energy that takes one electron out of that atom's core shell, with the other electrons relaxed and the nuclei held, as in the main line of an X-ray photoelectron spectrum (XPS). It counts from the clean face's vacuum level, with the substrate's own lines held where they are on the clean face, as spectra are aligned in practice. A measured spectrum counts from the sample's Fermi level, and so lies several eV lower, so it's the distances between the lines here, the substrate's included, that compare with one. A shift is this line less the other, so that a positive one is a higher binding energy. Its initial-state part is the change in the depth of the shell's Kohn–Sham level without a hole, and its final-state part is the rest, which is negative where the hole is better screened. Satellites, multiplets and vibrations are left out.", "method": "Plane-wave PAW DFT in VASP 6.6.1, in r²SCAN, HSE06 and PBEsol, all on that one structure, with a cutoff of 450 eV, real-space projectors, Gaussian smearing of 0.05 eV, the Γ point, and the Coulomb kernel cut off across the vacuum. The PAW files are O, Ga_d, H and C. Each energy is the difference of two self-consistent total energies, with and without the hole (ΔSCF). The hole is spherical and has no spin, and the rest of the core is frozen. The runs have no spin. The electron leaves the slab. Our own classical correction turns the thin slab, with a hole in every cell, into a thick solid with one hole. It treats the hole as a charge in a layered dielectric (after Komsa and Pasquarello, Phys. Rev. Lett. 110, 095505, 2013), whose permittivity is the slab's own answer to a field in r²SCAN. With a hole the bands' fillings are held, with few or no empty bands, so VASP's warnings of too few bands and of their order are expected. The energy is minimised until a step gains under 3 meV, or for at most 16 steps (twice, if those still gain over 30), in PBEsol from the ground state's orbitals, and then in each other functional from the last one's. That aims at the state which grows out of the ground state, though where the hole pulls an empty level down, electrons can drift into it. Charges are Bader's, from critic2, and count the hole's own. They're only a rough guide to a shift, since a hole makes its atom's basin swell, and the border between two atoms of one element moves easily. So a species' gain of Bader electrons overstates what the hole draws from the slab, most of all where its atom is bonded to the surface. A bond here is a distance within about 0.4 Å of the sum of two covalent radii.", "scale": "The calculation gives only differences, so each functional is made to match one measured line of each element, which no shift depends on: O 1s at 539.9 eV in H2O gas (as given by Ozaki et al., 2016); C 1s at 290.84 eV in CH4 gas (as given by Wang and Chong, 2025); Ga 2p3/2 at 1116.4 eV from the Fermi level in gallium (as given by the X-Ray Data Booklet), with HSE06 made to match r²SCAN on GaMe3 gas instead. ", "known_errors": "Our lab check was on OH, water and small molecules on oxides, half of them on TiO₂. r²SCAN missed 14 measured shifts between two lines of one element in one sample by 0.30 eV on average, or 11% of their mean size (HSE06 by 0.31 eV and PBEsol by 0.29 eV), and by 1.1 at most, and had the right sign in 14 of the 14 of 0.2 eV or more. It missed 4 distances between lines of unlike elements by 0.34 eV on average, or 0.16% (HSE06 by 0.26 eV and PBEsol by 0.53 eV), and by 0.5 at most. That met our own marks. It had no case like this one, with such a species on this sort of substrate, so these values' errors may be larger. The scale of Ga is set in a metallic crystal, and carries over to other materials less well. On such scales r²SCAN's binding energies of gases were off from measurements by -0.1 to +0.1 eV for Sn, -1.2 to -0.3 eV for Ti, -1.1 to -0.3 eV for Cr, +0.3 to +0.4 eV for Fe and +0.2 to +0.9 eV for Co (at most 0.3%), and no other element was tested. A distance between such a line and another element's has that error too, and shifts between like compounds should be surer. On the molecules by which we chose the PAW files, r²SCAN's shifts differed on average from those of all-electron PySCF, whose whole core relaxes, by 0.03 eV for O (2%; 8 molecules; 0.05 eV in the final-state part alone), 0.05 eV for C (1%; 10 molecules; 0.03 eV in the final-state part alone) and 0.04 eV for Ga (2%; 4 molecules; 0.29 eV in the final-state part alone). In tests on a few insulators and semiconductors, a line moved by 0.03 eV on average and 0.16 at most with the holes twice as far apart, at the same coverage (21 holes, in PBEsol); by 0.03 eV on average and 0.10 at most with a thicker slab (9 holes, in PBEsol); by 0.01 eV on average and 0.08 at most with a finer k-mesh (15 holes, in PBEsol); by 0.03 eV on average and 0.13 at most with a cutoff of 600 eV and exact projectors (9 holes, in r²SCAN). Between our thin slabs of one compound, the distance of the substrate's own lines from each other varies by up to about 0.4 eV (0.7 in SrTiO₃). No shift of a surface species from a free molecule was checked against measurements, and such a one also has the error of the face's vacuum level. The lines are for this coverage, and include the field of the species in the other cells. In three PBEsol tests outside metals, a quarter of the coverage moved a line by 0.14 to 0.37 eV, or 14 to 27% of the species' change to the vacuum level. A line also depends on its structure: bonds 0.02 Å shorter moved one molecule's Hf 4f by 0.22 eV.", "substrate": {"about": "Its own lines are of a hole on one atom near the clean slab's middle, which is only 6 Å under its outermost atoms, moved by their initial-state shifts to the mean of that element's atoms there.", "binding_energy_eV": {"Ga 2p3/2": {"r²SCAN": 1122.49, "HSE06": 1122.66, "PBEsol": 1122.23}, "O 1s": {"r²SCAN": 535.74, "HSE06": 535.76, "PBEsol": 535.77}}, "standard_deviation_of_those_atoms'_levels_in_r²SCAN_eV": {"Ga": 0.1, "O": 0.19}, "electronic_permittivity_in_the_slab's_middle_in_r²SCAN": 3.7, "change_of_the_vacuum_level_from_the_clean_face's_in_r²SCAN_eV": -0.15}, "lines": [{"line": "O 1s", "atom": "O1", "which_is": "O in C2H5O, bonded to C, and to Ga of the surface", "atoms_like_it_with_itself": 1, "bond_lengths_ang": {"C": [1.42], "surface Ga": [1.86]}, "hydrogen_bonds": ["accepted from O, 1.61 Å from the H"], "height_over_the_clean_face's_outermost_heavy_atom_ang": -0.4, "binding_energy_eV": {"r²SCAN": 536.06, "HSE06": 536.05, "PBEsol": 536.15}, "shifts": [{"from": "the substrate's own line", "eV": {"r²SCAN": 0.32, "HSE06": 0.29, "PBEsol": 0.38}, "initial-state_part_in_r²SCAN_eV": -0.28, "final-state_part_in_r²SCAN_eV": 0.6}, {"from": "free EtOH's O bonded to H and C", "eV": {"r²SCAN": -2.71, "HSE06": -2.72, "PBEsol": -2.68}, "initial-state_part_in_r²SCAN_eV": -0.24, "final-state_part_in_r²SCAN_eV": -2.47}], "in_r²SCAN": {"bader_charge_without_and_with_the_hole_e": [-1.24, -0.73], "species'_gain_of_bader_electrons_with_the_hole": 0.28, "correction_for_the_hole's_images_already_included_eV": 2.51}}, {"line": "C 1s", "atom": "C2", "which_is": "C in C2H5O, bonded to 2 H, O and C", "atoms_like_it_with_itself": 1, "bond_lengths_ang": {"H": [1.1, 1.1], "O": [1.42], "C": [1.52]}, "height_over_the_clean_face's_outermost_heavy_atom_ang": 0.7, "binding_energy_eV": {"r²SCAN": 290.92, "HSE06": 290.99, "PBEsol": 290.86}, "shifts": [{"from": "free EtOH's C bonded to 2 H, O and C", "eV": {"r²SCAN": -1.42, "HSE06": -1.39, "PBEsol": -1.5}, "initial-state_part_in_r²SCAN_eV": 0.0, "final-state_part_in_r²SCAN_eV": -1.42}], "in_r²SCAN": {"bader_charge_without_and_with_the_hole_e": [0.57, -0.56], "species'_gain_of_bader_electrons_with_the_hole": 0.17, "correction_for_the_hole's_images_already_included_eV": 2.64}}, {"line": "C 1s", "atom": "C3", "which_is": "C in C2H5O, bonded to 3 H and C", "atoms_like_it_with_itself": 1, "bond_lengths_ang": {"H": [1.09, 1.09, 1.09], "C": [1.52]}, "height_over_the_clean_face's_outermost_heavy_atom_ang": 1.0, "binding_energy_eV": {"r²SCAN": 289.65, "HSE06": 289.7, "PBEsol": 289.6}, "shifts": [{"from": "free EtOH's C bonded to 3 H and C", "eV": {"r²SCAN": -1.08, "HSE06": -1.05, "PBEsol": -1.17}, "initial-state_part_in_r²SCAN_eV": 0.17, "final-state_part_in_r²SCAN_eV": -1.25}], "in_r²SCAN": {"bader_charge_without_and_with_the_hole_e": [0.0, -1.09], "species'_gain_of_bader_electrons_with_the_hole": 0.12, "correction_for_the_hole's_images_already_included_eV": 2.71}}, {"line": "Ga 2p3/2", "atom": "Ga4", "which_is": "surface Ga bonded to 4 O, and to O of the species", "atoms_like_it_with_itself": 1, "bond_lengths_ang": {"O": [1.87, 1.88, 1.95, 2.07], "species O": [1.86]}, "height_over_the_clean_face's_outermost_heavy_atom_ang": -1.9, "binding_energy_eV": {"r²SCAN": 1122.57, "HSE06": 1122.74, "PBEsol": 1122.32}, "shifts": [{"from": "the substrate's own line", "eV": {"r²SCAN": 0.08, "HSE06": 0.08, "PBEsol": 0.09}, "initial-state_part_in_r²SCAN_eV": -0.03, "final-state_part_in_r²SCAN_eV": 0.11}], "in_r²SCAN": {"bader_charge_without_and_with_the_hole_e": [1.95, 2.34], "correction_for_the_hole's_images_already_included_eV": 2.33}}], "agreement_of_the_functionals": {"shifts_whose_sign_they_agree_on": 4, "shifts_whose_sign_they_disagree_on": 0, "other_shifts_within_0.1_eV_of_zero_in_one_or_more": 1, "their_mean_span": "0.07 eV, or 6% of the shifts' mean size"}, "clean_face's_top_atoms'_binding_energies_in_r²SCAN_eV": ["O bonded to H and Ga, 0.2 Å deep: 536.30", "O bonded to H and Ga, 0.6 Å deep: 536.90", "Ga bonded to 4 O, 1.6 Å deep: 1122.52", "O bonded to H and 2 Ga, 1.7 Å deep: 536.92", "Ga bonded to 5 O, 1.9 Å deep: 1122.60", "Ga bonded to 6 O, 3.2 Å deep: 1122.49", "O bonded to 3 Ga, 1.9 Å deep: 535.66", "O bonded to 4 Ga, 3.3 Å deep: 535.92", "Ga bonded to 4 O, 3.4 Å deep: 1122.70"], "structure": {"about": "In Å, with z along the outward normal. The atoms with lines are numbered, and the rest of the species and the slab's nearest atoms follow.", "cell_ang": [[11.595, 0.0, 0.0], [-2.913, 11.854, 0.0], [0.0, 0.0, 24.0]], "atoms": ["O1 0.00 0.00 0.00", "C2 -0.36 0.78 1.13", "C3 -1.82 0.55 1.47", "Ga4 1.07 0.41 -1.47", "H -2.02 -0.50 1.67", "H -2.46 0.86 0.64", "H -2.11 1.13 2.35", "H -0.17 1.84 0.96", "H 0.26 0.48 1.98", "H -1.02 -1.07 -0.65", "O 1.41 2.25 -1.40", "O -0.04 0.40 -2.98", "O 1.49 -1.49 -1.42", "O 2.61 0.51 -2.84", "H 1.03 -1.96 -0.68", "H -2.22 2.87 -0.56", "O 0.14 4.19 0.38", "O -1.57 -1.57 -1.34", "O -1.69 2.47 -1.29", "Ga -0.04 3.37 -1.21", "H -0.69 4.60 0.66", "Ga 1.24 0.38 -4.44", "Ga 2.81 2.51 -2.77", "Ga 6.88 0.41 -1.48", "O 7.21 2.25 -1.43", "Ga -1.63 -0.49 -2.87", "H 2.03 4.27 0.68", "Ga 1.45 -2.55 -2.93", "O 0.11 -3.41 -0.15", "O 5.82 0.08 0.01", "O 1.46 2.36 -4.36", "Ga 4.17 -0.48 -2.87", "O 1.42 -1.54 -4.45"]}, "run_times": ["the ground state of a slab in VASP, in PBEsol and then r²SCAN and then HSE06, with its answer to a field (174 atoms): 4,227 s on 16 vCPUs (AMD EPYC).", "a core hole of a slab in VASP, in PBEsol and then r²SCAN and then HSE06, 4 runs (174 atoms): 1,833 to 3,026 s each on 16 vCPUs (AMD EPYC, Intel Xeon)."]}